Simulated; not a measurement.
{"formula": "Sr2CuSi2O7", "space_group": "P-42_1m", "property": "lattice thermal conductivity", "of": {"temperature_K": 300}, "method": {"name": "the phonons' Boltzmann equation with three-phonon, four-phonon and isotope scattering but none by spins, and wave-like tunnelling between branches, on forces from r²SCAN", "program": "The DFT code, phono3py 4.13 and FourPhonon 1.3, with our own scripts for the force constants", "known_error": "In our tests near 300 K, some in PBEsol, crystals that were too anharmonic for this method or had imaginary modes came out at 0.3 to 4 times the measured value."}, "notes": ["The crystal is taken as perfectly ordered, and any mixing of its elements on one kind of site, as in a solid solution, would usually lower the conductivity, and greatly if their masses differ widely.", "The forces are those of the antiferromagnetic state that was calculated, at 0 K. Heat that the spins carry is left out, and so is their scattering of phonons. That scattering would lower the lattice's part, above all where the spins are disordered. In our test at 300 K, MnF₂, MnO and MnTe, and NiO and Fe₂O₃ with a U, came out at 0.7 to 1.4 times their measured conductivities, but Cr₂O₃ at 3.4 times.", "An element's sites are numbered in the order in which the structure lists them.", "Wavevectors q are in the reciprocal axes of the conventional cell.", "The remaining notes are on the crystal's structure and ground state.", "r²SCAN can choose the wrong magnetic order, or give one to a crystal that really has none."], "caution": "Some of these results are doubtful; see the notes after them.", "values": {"conductivity_W_per_m_K": null}, "structure": {"cell": {"a": 8.126, "c": 5.048}, "sites": [["Sr", "4e", 0.1662, 0.6662, 0.4919], ["Cu", "2a", 0, 0, 0], ["Si", "4e", 0.3637, 0.8637, 0.0363], ["O", "2c", 0, 0.5, 0.8488], ["O", "4e", 0.3651, 0.8651, 0.7194], ["O", "8f", 0.081, 0.1931, 0.8219]], "relaxed_in": "r²SCAN", "starting_structure": "a calculated one from the Materials Project"}, "ground_state": {"method": "r²SCAN", "program": "dft", "energy_above_hull_meV_per_atom": 37, "magnetic_order": "antiferromagnetic"}, "notes_on_the_results": {"notes": ["The conductivity isn't settled, since at 300 K the calculated widths of its phonons are on average 15.7% of their frequencies, counting none as over 100%, and we trust this perturbation theory only up to 8%. The fitted force constants give no imaginary phonon.", "The solution itself came to 0.81 W/(m K), as a mean over directions. That and the figures below may be far off, and count as no values. In our tests, crystals that were too anharmonic mostly came out at 0.4 to 0.9 times their measured conductivities, but CuI at 4 times. The force constants were fitted to the forces in 58 randomly displaced supercells, with Born charges found by perturbation theory with PBEsol+U, on the crystal as relaxed in that, with a U of 7 eV on Cu.", "By direction, the solution came to 0.88 W/(m K) in the plane of a and b, and 0.66 along c.", "The heat capacity is 2.15 MJ/(m³ K). In displacements as large as classical thermal motion's, the cubic forces are 15% of the harmonic ones. The strongest bonds set that figure, which says little of a loosely held atom. Over all the modes, most of which carry little heat, the phonons' widths are on average 15.7% of their frequencies. Four-phonon collisions make 35% of the scattering of those that carry the heat.", "Half of the heat is carried by phonons below 81 cm⁻¹, and nine tenths below 427, in a spectrum that reaches 1064 and whose widest gap runs from 663 to 839. Half is carried by free paths of over 0.54 nm, in modes that hold 3.2% of the heat capacity. Half is carried by phonons that are faster than 2.0 km/s, and half by those that live longer than 0.39 ps. These medians follow whichever modes still carry the heat, so more scattering can raise them.", "By frequency, in steps of 100 cm⁻¹ from zero, the shares of the heat are 55, 20, 8, 5, 6, 1, 0, 0 and 1%, with 5% above 900. By branch, counted from the lowest at each wavevector, the first 6 carry 10, 21, 14, 1, 2 and 4%, and the other 66 together 49%.", "These are the 8 modes with the largest shares of the heat on this mesh of 225 wavevectors, each with its number of equivalent wavevectors, its frequency, speed and lifetime, and their joint share: branch 3 at q = (0, 0, 1/9), ×2, 42 cm⁻¹, 5.5 km/s, 4.4 ps, 10.6%; branch 2 at q = (1/5, 0, 1/9), ×8, 38 cm⁻¹, 3.2 km/s, 2.1 ps, 6.3%; branch 1 at q = (1/5, 0, 1/9), ×8, 34 cm⁻¹, 2.6 km/s, 1.8 ps, 3.7%; branch 2 at q = (1/5, 1/5, 1/9), ×8, 42 cm⁻¹, 2.6 km/s, 1.8 ps, 3.4%; branch 2 at q = (1/5, 0, 0), ×4, 30 cm⁻¹, 3.4 km/s, 1.1 ps, 2.3%; branch 2 at q = (1/5, 1/5, 0), ×4, 34 cm⁻¹, 2.8 km/s, 1.7 ps, 2.1%; branch 2 at q = (0, 0, 1/9), ×2, 22 cm⁻¹, 3.0 km/s, 2.7 ps, 1.9%; branch 1 at q = (0, 0, 1/9), ×2, 22 cm⁻¹, 3.0 km/s, 2.7 ps, 1.9%. The modes nearest Γ also stand for the longer waves that the mesh misses, so their shares, and those of the lowest frequencies, depend on the mesh. The four-phonon rates are sampled at random, so the lifetime and share of a mode that is scattered mostly that way can be far off.", "It would be 28% higher without four-phonon scattering, the same with one isotope of each element, and the same by relaxation times. Tunnelling between modes gives 72% of it, or 0.58 W/(m K), which is left out of the shares of the heat above. Our own correction for the longest sound waves, which phono3py's mesh samples poorly, gives 3% of the conductivity. In grains of 100 nm, whose walls scatter every phonon, it is 0.80 W/(m K), or 99% as much. Of the heat in those grains, tunnelling aside, half is carried below 91 cm⁻¹ and nine tenths below 431, and the lowest three branches carry 42%. With the bulk crystal's tunnelling, the conductivity within such a grain is 0.87 W/(m K) along a, 0.87 along b and 0.64 along c. Tunnelling isn't calculated again for the mean values without four-phonon scattering, with one isotope of each element and in grains, but is held at 0.58 W/(m K).", "By the fitted force constants, the lowest optical mode at Γ is 64 cm⁻¹, with 54% of its kinetic energy on Sr and 40% on Cu; and the lowest mode of the waves that double the cell, at R, is 43 cm⁻¹, with 53% of its kinetic energy on O (39% on O3 and 10% on O1), 26% on Cu and 18% on Sr.", "At 300 K its phonons are strongly damped. Heat then also shifts their frequencies, which is left out, and can change the value by a third or more.", "A separate calculation of its harmonic spectrum, by frozen waves, found no imaginary mode at its own wavevectors.", "The remaining notes are on the crystal's structure and ground state.", "Without a U, the gap in r²SCAN of a compound with moments on an open d shell can be several times too narrow."]}, "run_times": {"this_property": ["Drawing of randomly displaced supercells: 2 s on 4 vCPUs (Intel Xeon).", "r²SCAN single point, 62 runs (spin-polarised): from 23 s (96 atoms, 4 k-points) to 2.4 min (120 atoms, 12 k-points) on 16 vCPUs (AMD EPYC), summing to 55 min.", "PBEsol+U single point, 4 runs (24 atoms, spin-polarised): from 10 s (16 k-points, light settings) to 20 s (24 k-points) on 4 vCPUs (AMD EPYC), summing to 56 s.", "PBEsol+U single point (24 atoms, 128 k-points, spin-polarised): 17 s on 16 vCPUs (AMD EPYC).", "PBEsol+U search for the lowest filling of the orbitals, 2 runs (24 atoms, 8 k-points, spin-polarised, light settings): 10 to 39 s each on 4 vCPUs (AMD EPYC).", "PBEsol+U relaxation (24 atoms, 24 k-points, spin-polarised, 6 steps): 20 s on 16 vCPUs (AMD EPYC).", "PBEsol+U single point with band energies, 2 runs (24 atoms, 128 k-points, spin-polarised): 22 s (bands at 24 k-points) and 28 s (bands at 42 k-points) on 16 vCPUs (AMD EPYC).", "PBEsol+U DFPT permittivity and Born charges with their ground state (24 atoms, 48 k-points, 96-point k-mesh for the field's response in a reduced basis, spin-polarised): 3.2 min on 16 vCPUs (AMD EPYC).", "phono3py and FourPhonon, phonon Boltzmann transport with three-phonon scattering and randomly sampled four-phonon processes, after a fit of force constants to given forces (24 atoms, 225 three-phonon q-points): 2.6 min on 16 vCPUs (Intel Xeon).", "Together these used 17 vCPU-hours."]}}